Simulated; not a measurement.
{"formula": "LaPt4Bi", "space_group": "F-43m", "property": "plasma frequency and Fermi velocity", "method": {"name": "r²SCAN", "program": "The DFT code and BoltzTraP2 26.3.1", "known_error": "In our tests on 28 metals, its plasma frequencies missed the measured ones by 13% in the median and were mostly too high, most of all in the magnets Fe and FeSn, at 1.7 and 2.6 times the measured."}, "notes": ["BoltzTraP2 interpolated the bands from 165 irreducible k-points. The sums over the Fermi surface are at 300 K, without spin–orbit coupling. The plasma frequency is Drude's, unscreened. All electrons are taken to have one mean free path λ, which isn't calculated. Correlations that make electrons heavier are left out."], "caution": "The crystal's structure or ground state is in some doubt; see the notes after the results.", "values": {"plasma_frequency_eV": 2.92, "rms_fermi_velocity_1e5_m_per_s": 4.24, "resistivity_times_mean_free_path_1e-16_ohm_m2": 27.6}, "structure": {"cell": {"a": 7.772}, "sites": [["La", "4a", 0, 0, 0], ["Pt", "16e", 0.6247, 0.6247, 0.6247], ["Bi", "4c", 0.25, 0.25, 0.25]], "relaxed_in": "r²SCAN", "starting_structure": "a calculated one from the Alexandria database"}, "ground_state": {"method": "r²SCAN", "program": "dft", "energy_above_hull_meV_per_atom": 94, "magnetic_order": "none"}, "notes_on_the_results": {"notes": ["On their own k-mesh, these sums have 0.35 states per eV and atom at the Fermi level.", "The remaining notes are on the crystal's structure and ground state.", "Spin–orbit coupling takes the ground state's density of states at the Fermi level from 0.39 to 0.57 per eV per atom. So large a change may come from a sharp peak, and is then unreliable."]}, "run_times": {"this_property": ["r²SCAN single point with band energies, 5 runs (6 atoms, 7×7×7 k-mesh): from 19 s (bands at 35 k-points) to 85 s (bands at 320 k-points) on 4 vCPUs (Intel Xeon), summing to 4.0 min.", "BoltzTraP2, band interpolation and Boltzmann transport, 3 runs (6 atoms, 5 bands): from 3 s (35 irreducible k-points) to 6 s (165 irreducible k-points) on 4 vCPUs (AMD EPYC), summing to 13 s.", "Together these used 17 vCPU-minutes."]}}